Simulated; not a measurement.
{"formula": "Na2LiSb", "space_group": "P6_3/mmc", "property": "effective masses", "method": {"name": "r²SCAN+rVV10 without spin–orbit coupling or phonons, as the bare bands' conductivity masses, averaged over each edge's carriers at 300 K", "program": "The DFT code and BoltzTraP2 26.3.1", "known_error": "In our tests against HSE06 with spin–orbit coupling, r²SCAN's mean masses were 8% off for the electrons of 12 semiconductors and 13% off for the holes of nine, which were mostly too light."}, "notes": ["A carrier's mass is the harmonic mean over directions.", "The distance to the next band is the least at one k-point, among the states within 0.1 eV of the edge.", "Spin–orbit coupling on its heavy atoms can change the masses markedly.", "Spin–orbit coupling splits a degenerate valence top, and can make the holes' density-of-states mass lighter.", "The remaining notes are on the crystal's structure and ground state.", "The gap in r²SCAN+rVV10 is typically 20 to 30% too narrow, by our tests.", "With spin–orbit coupling a gap in r²SCAN+rVV10 is usually too narrow, so it needn't be nearer the real one than the gap without."], "structure": {"cell": {"a": 4.957, "c": 9.552}, "sites": [["Na", "4f", "1/3", "2/3", 0.5861], ["Li", "2b", 0, 0, 0.25], ["Sb", "2c", "1/3", "2/3", 0.25]], "relaxed_in": "r²SCAN+rVV10", "starting_structure": "a calculated one, made by putting other elements into a structure from the Materials Project or the Crystallography Open Database and relaxing it with the learned potential PET-OMat"}, "values": {"electron_mass_mₑ": 0.2, "electron_masses_by_direction_mₑ": {"in the ab plane": 0.23, "along c": 0.15}, "electron_density_of_states_mass_mₑ": 0.2, "effective_density_of_conduction_states_at_300_K_per_cm3": 2.2e+18, "conduction_bottom_at": "Γ", "distance_to_the_next_conduction_band_eV": 1.89, "hole_mass_mₑ": 0.94, "hole_masses_by_direction_mₑ": {"in the ab plane": 0.64, "along c": 9.8}, "hole_density_of_states_mass_mₑ": 2.7, "effective_density_of_valence_states_at_300_K_per_cm3": 1.1e+20, "valence_top_at": "Γ", "distance_to_the_next_valence_band_eV": 0.0}, "ground_state": {"method": "r²SCAN+rVV10", "program": "dft", "energy_above_hull_meV_per_atom": 0, "magnetic_order": "none"}, "notes_on_the_results": {"notes": ["Two bands meet at the valence top, to within 5 meV."]}, "run_times": {"this_property": ["r²SCAN+rVV10 single point with band energies (8 atoms, 75 k-points, bands at 36 k-points): 8 s on 4 vCPUs (Intel Xeon).", "r²SCAN+rVV10 single point with band energies, 5 runs (8 atoms, 75 k-points): from 5 s to 13 s (both of those: bands at 320 k-points) on 16 vCPUs, summing to 39 s.", "BoltzTraP2, band interpolation and Boltzmann transport (8 atoms, 6 bands, 409 irreducible k-points): 30 s on 4 vCPUs (AMD EPYC).", "Together these used 13 vCPU-minutes."]}}